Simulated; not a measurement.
{"formula": "HfTiO4", "space_group": "I4_1/a", "property": "point defect", "of": {"defect": "N on O's site"}, "method": {"name": "r²SCAN supercell at one k-point, searched from several starting structures in PBEsol, relaxed in VASP, given its energies by single points in our DFT code, corrected for its size, and set against HSE06's band edges", "program": "VASP 6.6.1 for the supercells' structures, with our DFT code for their energies, our DFT code for the band edges and the permittivity, and pydefect 0.10.1 for the correction", "known_error": "Twenty-four acceptors' levels were 0.26 eV from measured ones on average, and mostly too deep; formation energies were 0.5 eV off for Schottky and Frenkel pairs, nearly all in halides, and a like calculation of neutral oxygen vacancies was 0.8 eV off. All those tests but the oxygen vacancies' had VASP's energies for the supercells, and not our DFT code's. The cells weren't relaxed again in our DFT code, which would usually change the energies only slightly. A capture's relaxation and emission peak are more sensitive to that."}, "notes": ["Charges from +3 to −1 were calculated, in a supercell of 96 atoms whose images lie 9.9 Å apart. There, at one mean-value k-point, away from Γ, VASP relaxed 16 defect structures with PBEsol, and then, with r²SCAN, the best at each charge that the defect held. A relaxation stops, often at its first step in the second functional, once it is predicted to gain under 4 meV more in the first or 8 meV in the second, and that gain is counted. One that runs out of steps may have up to 50 meV left. The size correction (after Kumagai and Oba) uses a static permittivity of 16 to 34 by axis.", "No charge more positive than +3 was calculated, though it may reach one, so a level may be missing, and the formation energy too high. Only the nearest neighbours are listed, so longer bonds may be left out. In such a compound of Ti, HSE06's gap may be too wide as well as too narrow, and the levels' depths err with it. The edges' error also passes into the formation energies of charged states, and of those with a shallow or localised carrier.", "The remaining notes are on the crystal's structure and ground state.", "In a wide-gap oxide of Ti, V, Nb, Ta, Mo or W, the gap in r²SCAN is typically 0 to 15% below the measured edge of absorption, by our tests."], "values": {"host_band_gap_eV": 4.97, "stable_charges": null, "transition_levels": [{"charges": "+3/+2", "above_valence_band_eV": null, "below_conduction_band_eV": null}, {"charges": "+2/-1", "above_valence_band_eV": null, "below_conduction_band_eV": null}], "formation_energy_with_fermi_level_at_valence_band_top_eV": {"+3": null, "+2": null, "+1": null, "0": 2.65, "-1": 4.35}, "formation_energy_with_fermi_level_in_mid_gap_eV": 1.86, "growth_for_these_energies": {"favours_the_defect": "most", "chemical_potentials_from_elements_at_0_K_eV": {"N": -1.03, "O": -3.56}, "in_equilibrium_with": ["the phases into which the crystal would decompose, in its place", "N₂ gas at 1000 K and 1 bar", "solid TiO₂ from the Materials Project", "solid TiN from the Materials Project"]}, "unpaired_electrons": {"+3": null, "+2": null, "-1": 0}, "capture_of_a_carrier": {"charge_before": 0, "captures": "electron", "zero_phonon_line_eV": 3.27, "relaxation_energy_eV": 1.47, "mean_phonon_energy_meV": 50, "huang_rhys_factor": null, "classical_barrier_to_nonradiative_capture_eV": 0.55, "emission_peak_if_radiative_eV": 1.8, "emission_width_at_300_K_eV": 0.74}}, "structure": {"origin_choice": 2, "cell": {"a": 4.944, "c": 10.421}, "sites": [["Hf", "4a", 0, 0.25, 0.125], ["Ti", "4b", 0, 0.25, 0.625], ["O", "16f", 0.1862, 0.0172, 0.2885]], "relaxed_in": "r²SCAN", "starting_structure": "a calculated one from the Alexandria database"}, "ground_state": {"method": "r²SCAN", "program": "our DFT code", "energy_above_hull_meV_per_atom": 19, "magnetic_order": "none"}, "notes_on_the_results": {"notes": ["Aligned by the mean electrostatic potential, HSE06's valence-band top lies 0.67 eV below r²SCAN's, and its conduction-band bottom 0.64 eV above r²SCAN's, whose gap is 3.66 eV with the supercell's settings. These values leave out spin–orbit coupling, which hardly changes the ground state's gap. Unless it is said below, a deep level stays put while those edges move, so its depth changes by that edge's shift.", "The formation energies and levels are from single points in our DFT code with r²SCAN, at the same k-point, on the structures that VASP relaxed: the perfect cell's and the defect's at charges of +3, +2, +1, 0 and −1. The elements' energies are our DFT code's too, as the chemical potentials are. The structures, the spins, the orbitals that decide which states count and the relaxation that follows a capture are VASP's. So are r²SCAN's own gap and band edges above, and the energy by which the perfect crystal traps a carrier, which therefore compares only roughly with the energies here.", "At a charge of −1, it has 2 Ti at 1.85 to 2.13 Å and 2 Hf at 2.14 to 2.28 Å, where O had 1 Ti at 1.85 Å and 2 Hf at 2.13 to 2.25 Å, and lies 0.3 Å off the site. At a charge of +2, with one unpaired electron and 76% of the atoms' spin on one N and one O, it has 1 O at 1.34 Å and 1 Hf at 2.32 Å, where O had 1 Ti at 1.85 Å and 2 Hf at 2.13 to 2.25 Å (of which 1 Hf is now 2.45 Å away and 1 Ti is now 2.09 Å away), and lies 0.3 Å off the site, and one O atom has moved 1.1 Å towards the defect's site. At a charge of +3, it has 2 O at 1.44 to 1.49 Å and 1 Hf at 2.18 Å, where O had 1 Ti at 1.85 Å and 2 Hf at 2.13 to 2.25 Å (of which 1 Hf is now 3.19 Å away and 1 Ti is now 2.14 Å away), and lies 0.9 Å off the site, and one O atom has moved 1.0 Å towards the defect's site.", "At a charge of +1 it or the atoms near it can rearrange, but the best such structure that was found didn't come out stable: it has 1 O at 1.47 Å, 1 Ti at 1.98 Å and 2 Hf at 2.19 to 2.26 Å, where O had 1 Ti at 1.85 Å and 2 Hf at 2.13 to 2.25 Å, and one O atom has moved 1.0 Å towards the defect's site.", "These energies put the crystal 19 meV per atom above its competing phases of other formulas, which is within the functional's error, so it is taken as level with them, which narrows the chemical potentials' range or fixes them.", "At a charge of 0 the defect can capture an electron from the conduction-band bottom, which frees 3.27 eV. The atoms then move, by 16.4 amu^½ Å in mass-weighted distance, and give 1.47 eV to phonons, so the emission peaks at 1.80 eV. Of that relaxation, 0.31 eV is the correction for the cell's size, mostly for the ions' polarisation beyond it. The motion and its forces are only those within the cell. By the forces that set off that motion, the phonons' mean energy is 50 meV, and so the Huang–Rhys factor is 29. That makes the band 0.64 eV wide at half its height in the cold, and 0.74 eV at 300 K. The two states' parabolas cross 0.55 eV up, which is the classical barrier to capture without light. Any error in HSE06's gap passes into these energies. This capture is at the level (0/−1), 1.70 eV above the valence-band top and 3.27 eV below the conduction-band bottom. That isn't among the levels above, since the state at a charge of 0 didn't come out stable. In that state, with one unpaired electron and 66% of the atoms' spin on one N, it has 1 Ti at 1.93 Å and 2 Hf at 2.15 to 2.24 Å, where O had 1 Ti at 1.85 Å and 2 Hf at 2.13 to 2.25 Å. Stiff modes rule the phonons' mean energy, and far softer ones the atoms' motion, so that Huang–Rhys factor can't be trusted. The electron is taken from its band's edge, though by this method it first traps itself in this crystal, by 0.65 eV, which would lower the zero-phonon line by as much. In our tests in GaN, this method's emission peaks were 0.15 to 0.9 eV too low.", "N₂ and O₂ are taken as no richer than at 1000 K and 1 bar, and all else is at 0 K. With the Fermi level near enough to the valence-band top, or less than 0.62 eV below the conduction-band bottom, its energy is below zero, so it would form until it had pushed the Fermi level back.", "With two or more holes, this defect may have a lower structure than the search found, since the atoms around it can then bond or move in more ways than were tried. So the values that this is likeliest to change aren't given, and the others are for the structures that were found."]}, "run_times": {"this_property": ["Our DFT code, r²SCAN single point (12 atoms, 75 k-points): 7 s on 4 vCPUs (Intel Xeon).", "Our DFT code, HSE06 single point with band energies (12 atoms, 4×4×4 k-mesh, bands at 3 k-points): 39 s on 16 vCPUs (AMD EPYC).", "Our DFT code, r²SCAN single point with band energies (12 atoms, 147 k-points, bands at 4 k-points): 9 s on 4 vCPUs (AMD EPYC).", "Our DFT code, r²SCAN DFPT Γ-point phonons, permittivity and Born charges with their ground state (12 atoms, 75 k-points, further k-points of its own for the field's response): 19 s on 16 vCPUs (AMD EPYC).", "pydefect, finite-size charge corrections, 19 runs: 2 to 4 s each on 4 vCPUs (AMD EPYC), summing to 58 s.", "Our DFT code, r²SCAN single point, 6 runs (96 atoms, 1 k-point): from 41 s (charged cell) to 94 s (spin-polarised) on 4 vCPUs (Intel Xeon), summing to 6.1 min.", "Its runs, timed or not, include those on the perfect crystal, and any on an element, but not those behind its hull of competing phases."]}}